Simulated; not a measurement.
{"material": "amorphous SiO₂/largely crystalline HfO₂ with an oxide layer of 50% Sc and 50% V", "family": "dipole layers between amorphous silica and largely crystalline hafnia", "design": {"dopant": "Sc", "codopant": "V", "share": 50}, "added_cations_1e14_per_cm2": {"Sc": 3.63, "V": 3.63}, "method": "Learned potentials made this structure. NEP89 quenched the two films, and PET-MAD relaxed them, and then, with every mass set to 25 u, melted the middle of the stack at 5000 K, held it at 3200 K for 4.5 ps, cooled it to 1400 K in 9 ps and then to 100 K, and relaxed it. r²SCAN at 500 eV (PAW, Γ point, dipole correction) then relaxed it for up to 12 steps, towards 0.12 eV/Å. Atoms tagged 0 stayed where the potentials put them, and those tagged 2 moved as one body. The undoped stacks' and crystalline oxides' values were calculated beforehand in the DFT code, with the same PAW files. A threshold shift is the vacuum step of a blank, which is the same stack with a layer of HfO₂, less this stack's.", "check_against_measurements": "This method missed its check: for six elements, differences between mean shifts were 0.32 V off, where 0.25 was allowed and predicting no change gives 0.44. That supports a large change's direction, and not its size. The other quantities are unchecked. Measured with Sc alone, in other stacks: −0.05 V for a whole film of its oxide, with fixed charge taken out (Adachi et al., ECS Transactions 11(4), 157, 2007). No measured shift was compared for V.", "limits": "There is no silicon channel, gate metal or fixed charge, and the layer was put at the interface by hand. The potentials have no explicit long-range electrostatics. PET-MAD's energies favour large dipoles more than r²SCAN's do, so it probably exaggerates differences between layers. The slab's free faces can set its gap. The melt's height is fixed by an assumed volume for each oxide, which the added thickness mostly repeats.", "note": "This is one small glass. Its step scatters from glass to glass by 0.6 to 1.2 V, depending on the layer, so only the mean of many is a prediction. A state's shares are as the DFT code divides it among the atoms, and another division would give other shares.", "zero_of_the_shifts": "The blank only adds HfO₂ to HfO₂, which should shift nothing, yet its vacuum step lies 0.26 ± 0.05 V from that of the stack with no layer, for an unknown cause. So the zero of these shifts is unsure by about that much, and those from the blank were mostly more negative than the measured ones. This layer's mean shift is negative from the blank and positive from the stack with no layer, so the calculation doesn't show which way it moves a threshold.", "threshold_shift_of_all_cells_V": {"mean": -0.174, "standard_error": 0.071, "cells": 126, "mean_from_the_stack_with_no_layer": 0.092}, "r2SCAN": {"vacuum_step_hafnia_less_silica_eV": -1.797, "slab_gap_eV": 2.723, "highest_filled_state_shares": {"Si": 0.01, "O": 0.95, "Hf": 0.03, "V": 0.0, "Sc": 0.01}, "lowest_empty_state_shares": {"Si": 0.0, "O": 0.24, "Hf": 0.01, "V": 0.74, "Sc": 0.02}, "threshold_shift_V": -0.507, "largest_force_left_eV_per_angstrom": 0.079, "dopants": {"Sc": {"effective_coordination_number": 4.8, "oxygen_bond_angstrom": 2.086, "share_of_its_oxygens_on_Si": 0.35, "share_of_its_oxygens_on_Hf": 0.6}, "V": {"effective_coordination_number": 3.61, "oxygen_bond_angstrom": 1.718, "share_of_its_oxygens_on_Si": 0.2, "share_of_its_oxygens_on_Hf": 0.4}}, "Si_O_Si_bridges": 41, "oxygens_on_one_Si": 14, "O_O_bonds": 0}, "structure_from_the_learned_potentials": {"cell_angstrom": [10.5, 10.5, 29.0], "elements": "Si O Si Si Si O O Si O O Si O O O O O Si O Si O O O O Si O Si Si O O O O Si O O O Si Si Si O O O Si Si Si Si O Si O O O O O O Si O O Si O O O O O O O O O Si O O Si O O Hf Hf O O O O Hf O Hf O O O O O O O Hf O O O O Hf Hf O O O Hf Hf O O Hf Hf O O O Hf O O O O O O O Hf Hf O Hf O O O O O O O O Hf O Hf O Hf Hf O O Hf O Hf O Hf O Hf Hf O O V O O O O Sc O V O O O O Sc O O Sc O O O O V V Sc", "tags": "000101000001100001110101011000110100001110110110101011000011010011101011212221211122111211212222122122212211221122212211112211121211211221221111111111111111111111111111", "positions_angstrom": [[4.517, 4.554, 6.04], [3.075, 4.313, 6.734], [4.161, 9.939, 6.058], [4.539, 9.771, 11.302], [8.043, 7.101, 6.123], [4.326, 0.361, 10.085], [4.951, 3.144, 5.384], [3.866, 0.668, 8.538], [1.1, 3.578, 8.4], [8.564, 9.489, 8.489], [5.426, 1.963, 6.401], [8.262, 10.336, 10.989], [5.937, 9.914, 12.124], [9.339, 2.092, 8.129], [1.422, 2.11, 6.293], [8.844, 5.83, 5.527], [1.598, 0.598, 6.874], [3.226, 9.789, 12.251], [0.217, 2.54, 13.855], [7.413, 7.98, 10.374], [9.036, 8.365, 6.185], [3.008, 4.327, 12.229], [6.899, 2.22, 6.966], [4.996, 3.656, 17.566], [2.257, 0.732, 8.352], [6.027, 7.267, 10.627], [8.603, 9.058, 10.042], [7.51, 6.721, 7.621], [4.508, 1.939, 7.755], [8.569, 0.456, 6.232], [10.325, 6.048, 11.637], [0.534, 7.423, 11.14], [5.689, 4.797, 7.147], [8.065, 4.934, 11.854], [2.621, 10.382, 5.838], [6.006, 6.187, 7.92], [9.541, 4.578, 6.242], [8.461, 1.982, 6.747], [1.965, 6.947, 10.57], [5.724, 6.131, 9.499], [9.994, 8.251, 10.201], [9.264, 9.726, 7.022], [9.634, 4.603, 11.675], [6.771, 5.232, 12.753], [1.624, 3.633, 6.847], [9.798, 3.706, 10.327], [7.437, 0.071, 12.409], [5.227, 0.574, 5.586], [4.697, 8.217, 10.683], [0.638, 4.596, 5.983], [7.008, 1.602, 12.768], [5.017, 7.252, 7.199], [8.443, 10.005, 13.545], [2.232, 8.766, 13.084], [9.304, 4.631, 7.876], [4.519, 5.859, 5.049], [5.155, 7.275, 5.572], [0.322, 10.137, 7.066], [5.78, 9.574, 17.618], [0.446, 1.092, 13.198], [6.736, 7.377, 5.188], [5.847, 6.396, 12.002], [4.384, 8.617, 5.151], [4.37, 9.854, 7.697], [0.8, 8.495, 12.342], [4.507, 2.3, 13.95], [6.127, 2.611, 13.703], [8.979, 3.137, 5.725], [7.894, 3.816, 17.313], [10.008, 3.449, 8.761], [1.702, 2.977, 14.536], [6.974, 3.083, 14.997], [3.675, 2.977, 22.43], [2.175, 7.299, 19.396], [8.918, 1.566, 21.945], [3.677, 1.605, 23.905], [1.928, 4.095, 22.128], [4.154, 0.249, 19.686], [0.176, 2.98, 22.426], [7.377, 2.658, 20.306], [5.461, 9.103, 19.526], [0.616, 3.676, 17.183], [5.424, 1.566, 21.944], [3.673, 6.865, 23.876], [8.924, 10.491, 16.315], [1.868, 9.512, 18.613], [6.664, 0.205, 19.948], [1.93, 9.352, 22.116], [5.481, 5.824, 20.038], [5.609, 2.124, 17.648], [7.176, 4.426, 23.949], [0.261, 7.745, 20.235], [3.672, 4.423, 23.951], [0.178, 8.235, 22.397], [5.424, 5.573, 23.514], [8.924, 4.092, 22.134], [4.425, 8.685, 15.55], [3.681, 9.661, 23.935], [8.928, 0.31, 23.522], [2.286, 9.116, 16.488], [5.423, 4.093, 22.139], [0.178, 4.425, 23.943], [7.178, 8.232, 22.401], [2.053, 3.929, 19.274], [0.175, 6.865, 23.868], [5.421, 6.82, 21.922], [3.538, 2.724, 20.351], [8.858, 7.237, 19.706], [5.433, 9.35, 22.119], [1.928, 6.825, 21.918], [9.418, 5.816, 18.406], [8.903, 1.658, 18.381], [7.173, 1.607, 23.906], [0.18, 9.663, 23.935], [0.177, 1.606, 23.896], [8.611, 0.685, 20.048], [3.68, 8.232, 22.398], [7.173, 6.865, 23.877], [5.418, 1.894, 19.743], [5.463, 7.113, 18.589], [0.124, 3.551, 20.132], [3.379, 5.54, 19.918], [8.92, 6.821, 21.919], [7.182, 9.662, 23.94], [5.419, 4.022, 19.125], [3.771, 8.212, 20.334], [0.983, 0.471, 16.362], [1.927, 5.573, 23.507], [7.011, 8.017, 20.383], [7.173, 2.979, 22.432], [0.098, 0.271, 20.009], [10.237, 10.031, 17.837], [8.925, 5.573, 23.509], [9.662, 2.07, 15.023], [7.535, 5.417, 20.0], [5.43, 0.311, 23.523], [1.931, 1.569, 21.943], [8.718, 3.937, 19.148], [8.928, 9.35, 22.117], [1.931, 0.311, 23.521], [1.796, 1.907, 18.601], [2.121, 0.582, 19.946], [10.101, 10.434, 14.638], [8.789, 9.187, 18.972], [1.683, 9.359, 14.496], [5.085, 10.195, 16.192], [3.101, 7.521, 17.504], [3.357, 3.593, 17.513], [3.524, 0.445, 16.506], [3.723, 4.85, 14.677], [4.934, 6.902, 16.69], [6.258, 0.527, 15.379], [0.266, 5.345, 16.952], [0.369, 8.492, 16.795], [1.356, 5.691, 18.505], [5.483, 4.852, 16.607], [7.066, 5.702, 14.246], [7.943, 1.852, 16.363], [9.224, 5.315, 15.823], [7.138, 6.656, 16.594], [2.04, 2.157, 16.604], [3.029, 7.367, 13.2], [5.859, 3.919, 12.731], [10.22, 3.743, 12.91], [1.258, 5.962, 15.881], [7.525, 5.189, 15.943], [3.282, 3.633, 13.76], [3.397, 6.269, 11.706]]}, "structure_after_r2SCAN": {"cell_angstrom": [10.5, 10.5, 29.0], "elements": "Si O Si Si Si O O Si O O Si O O O O O Si O Si O O O O Si O Si Si O O O O Si O O O Si Si Si O O O Si Si Si Si O Si O O O O O O Si O O Si O O O O O O O O O Si O O Si O O Hf Hf O O O O Hf O Hf O O O O O O O Hf O O O O Hf Hf O O O Hf Hf O O Hf Hf O O O Hf O O O O O O O Hf Hf O Hf O O O O O O O O Hf O Hf O Hf Hf O O Hf O Hf O Hf O Hf Hf O O V O O O O Sc O V O O O O Sc O O Sc O O O O V V Sc", "tags": "000101000001100001110101011000110100001110110110101011000011010011101011212221211122111211212222122122212211221122212211112211121211211221221111111111111111111111111111", "positions_angstrom": [[4.517, 4.554, 6.04], [3.075, 4.313, 6.734], [4.161, 9.939, 6.058], [4.572, 9.82, 11.267], [8.043, 7.101, 6.123], [4.35, 0.422, 10.076], [4.951, 3.144, 5.384], [3.866, 0.668, 8.538], [1.1, 3.578, 8.4], [8.564, 9.489, 8.489], [5.426, 1.963, 6.401], [8.332, 10.3, 10.961], [5.969, 9.95, 12.08], [9.339, 2.092, 8.129], [1.422, 2.11, 6.293], [8.844, 5.83, 5.527], [1.598, 0.598, 6.874], [3.269, 9.83, 12.219], [0.19, 2.564, 13.739], [7.433, 7.969, 10.351], [9.036, 8.365, 6.185], [3.012, 4.297, 11.997], [6.899, 2.22, 6.966], [4.971, 3.779, 17.352], [2.257, 0.732, 8.352], [6.019, 7.321, 10.58], [8.637, 9.022, 10.016], [7.51, 6.721, 7.621], [4.508, 1.939, 7.755], [8.569, 0.456, 6.232], [10.548, 6.017, 11.555], [0.628, 7.428, 10.994], [5.689, 4.797, 7.147], [8.149, 5.213, 11.768], [2.621, 10.382, 5.838], [6.006, 6.187, 7.92], [9.541, 4.578, 6.242], [8.461, 1.982, 6.747], [2.061, 7.017, 10.387], [5.694, 6.151, 9.492], [10.002, 8.166, 10.095], [9.264, 9.726, 7.022], [9.67, 4.683, 11.619], [6.814, 5.342, 12.651], [1.624, 3.633, 6.847], [9.77, 3.714, 10.317], [7.476, 0.084, 12.344], [5.227, 0.574, 5.586], [4.718, 8.297, 10.601], [0.638, 4.596, 5.983], [7.108, 1.642, 12.626], [5.017, 7.252, 7.199], [8.428, 9.991, 13.503], [2.253, 8.773, 12.964], [9.304, 4.631, 7.876], [4.519, 5.859, 5.049], [5.155, 7.275, 5.572], [0.322, 10.137, 7.066], [5.77, 9.714, 17.422], [0.357, 1.118, 13.057], [6.736, 7.377, 5.188], [5.816, 6.474, 11.958], [4.384, 8.617, 5.151], [4.37, 9.854, 7.697], [0.858, 8.544, 12.158], [4.569, 2.345, 13.678], [6.195, 2.672, 13.509], [8.979, 3.137, 5.725], [7.865, 3.925, 17.143], [10.008, 3.449, 8.761], [1.716, 2.961, 14.35], [6.996, 3.154, 14.828], [3.646, 3.124, 22.223], [2.147, 7.412, 19.21], [8.89, 1.713, 21.738], [3.648, 1.751, 23.698], [1.899, 4.241, 21.921], [4.132, 0.375, 19.486], [0.148, 3.127, 22.219], [7.341, 2.797, 20.109], [5.438, 9.232, 19.327], [0.622, 3.784, 17.027], [5.395, 1.713, 21.737], [3.644, 7.011, 23.669], [8.919, 10.563, 16.2], [1.877, 9.613, 18.446], [6.636, 0.334, 19.751], [1.902, 9.498, 21.909], [5.449, 5.944, 19.844], [5.593, 2.246, 17.441], [7.147, 4.572, 23.742], [0.224, 7.866, 20.025], [3.643, 4.569, 23.744], [0.15, 8.381, 22.19], [5.395, 5.719, 23.307], [8.895, 4.238, 21.927], [4.437, 8.787, 15.359], [3.653, 9.807, 23.728], [8.9, 0.457, 23.315], [2.292, 9.212, 16.328], [5.395, 4.239, 21.932], [0.149, 4.572, 23.736], [7.15, 8.378, 22.194], [2.029, 4.049, 19.045], [0.146, 7.011, 23.661], [5.392, 6.966, 21.715], [3.514, 2.855, 20.144], [8.814, 7.342, 19.511], [5.404, 9.496, 21.912], [1.899, 6.971, 21.711], [9.407, 5.9, 18.251], [8.885, 1.795, 18.217], [7.144, 1.753, 23.699], [0.151, 9.809, 23.728], [0.149, 1.752, 23.689], [8.581, 0.803, 19.859], [3.651, 8.379, 22.191], [7.144, 7.012, 23.67], [5.39, 2.027, 19.535], [5.437, 7.234, 18.399], [0.115, 3.666, 19.952], [3.344, 5.66, 19.714], [8.891, 6.968, 21.712], [7.154, 9.808, 23.733], [5.383, 4.153, 18.909], [3.749, 8.336, 20.134], [0.986, 0.52, 16.213], [1.898, 5.719, 23.3], [6.974, 8.144, 20.188], [7.144, 3.125, 22.224], [0.079, 0.358, 19.826], [10.237, 10.094, 17.699], [8.896, 5.719, 23.302], [9.685, 2.121, 14.949], [7.498, 5.542, 19.817], [5.402, 0.457, 23.316], [1.903, 1.715, 21.736], [8.704, 4.056, 18.968], [8.899, 9.496, 21.91], [1.902, 0.457, 23.314], [1.765, 1.998, 18.42], [2.103, 0.7, 19.774], [10.094, 10.452, 14.533], [8.738, 9.301, 18.797], [1.657, 9.358, 14.361], [5.08, 10.314, 15.984], [3.101, 7.615, 17.314], [3.335, 3.68, 17.308], [3.518, 0.557, 16.288], [3.73, 4.843, 14.425], [4.936, 7.033, 16.502], [6.262, 0.623, 15.17], [0.285, 5.459, 16.742], [0.37, 8.55, 16.656], [1.337, 5.823, 18.292], [5.45, 4.982, 16.398], [7.038, 5.809, 14.157], [7.946, 1.946, 16.21], [9.255, 5.42, 15.662], [7.182, 6.752, 16.512], [1.998, 2.234, 16.426], [3.03, 7.365, 13.062], [6.002, 3.974, 12.521], [10.147, 3.802, 12.879], [1.289, 6.018, 15.65], [7.546, 5.305, 15.83], [3.282, 3.618, 13.531], [3.42, 6.26, 11.564]]}, "run_times": ["melt and quench of 2 cells with the learned potential PET-MAD, 64 runs (168 atoms): 1,994 to 5,073 s each on 4 vCPUs (AMD EPYC, Intel Xeon).", "r²SCAN relaxation, 128 runs (168 atoms): 128 to 999 s each on 16 vCPUs (AMD EPYC, Intel Xeon).", "HSE06 single point, 4 runs (168 atoms): 721 to 1,553 s each on 16 vCPUs (AMD EPYC, Intel Xeon)."]}